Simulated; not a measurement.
{"formula": "Ca15NiIr4O24", "space_group": "P2", "property": "relaxed structure and formation energy", "method": {"name": "r²SCAN+U (U = 2.4 eV on Ni)", "program": "Our DFT code, and our DFT code for spin–orbit coupling, in r²SCAN's locally collinear form", "known_error": "On oxides and halides with a U in our tests, it missed measured formation enthalpies by 0.03 eV per atom and volumes by 1% on average. Its competing phases and elements may have used any of our builds. Put on one zero, their energies agreed within 0.13 meV per atom in nine of ten, but about one magnetic run in fifty ended in another state."}, "notes": ["A learned potential took the relaxation's first steps, and DFT finished it. No distortion of lower symmetry was looked for, except any that an order of spins or orbitals brings, so the crystal may be unstable against one.", "The values with spin–orbit coupling rest on a further run, with no atom moved and the spins started along c. All the others leave it out. In our tests on six compounds, our DFT code and VASP differed by 0.01 eV per atom on average in the coupling's effect on the formation energy.", "The hull is built from a list of measured and predicted phases of these elements, in the same method. Most of those were relaxed by a learned potential and then loosely by DFT, which in a few left the potential's cell as it was.", "The energies of the metals with a U, and of O₂, F₂ and Cl₂, each have a shift that is fitted to measured formation enthalpies.", "A label such as Ca1 counts that element's sites, in the structure's order.", "The formation energy is relative to fcc Ca, Ni's fitted energy, fcc Ir and O₂'s fitted energy.", "Its two gaps alone don't show whether spin–orbit coupling has inverted the bands.", "The magnetic orders were compared without spin–orbit coupling, which is strong on Ir, and can change which is lowest.", "r²SCAN+U can choose the wrong magnetic order, or give one to a crystal that really has none."], "caution": "Some of these results are doubtful; see the notes after them.", "structure": {"cell": {"a": 6.566, "b": 9.219, "c": 9.131, "beta": 91.58}, "sites": [["Ca", "1a", 0, 0, 0], ["Ca", "1a", 0, 0.3639, 0], ["Ca", "1b", 0, 0.5007, 0.5], ["Ca", "1b", 0, 0.8697, 0.5], ["Ca", "1c", 0.5, 0.1404, 0], ["Ca", "1c", 0.5, 0.5065, 0], ["Ca", "1d", 0.5, 0.6491, 0.5], ["Ca", "2e", 0.1367, 0.6835, 0.1814], ["Ca", "2e", 0.1442, 0.1811, 0.6783], ["Ca", "2e", 0.3618, 0.8247, 0.8124], ["Ca", "2e", 0.3661, 0.3218, 0.3223], ["Ni", "1d", 0.5, 0.0065, 0.5], ["Ir", "2e", 0.25, 0.5035, 0.7498], ["Ir", "2e", 0.2516, 0.0048, 0.2524], ["O", "2e", 0.0478, 0.9396, 0.76], ["O", "2e", 0.0465, 0.4349, 0.2587], ["O", "2e", 0.1749, 0.6787, 0.6301], ["O", "2e", 0.1845, 0.1778, 0.1272], ["O", "2e", 0.1918, 0.6128, 0.9346], ["O", "2e", 0.2072, 0.1145, 0.4372], ["O", "2e", 0.3069, 0.3942, 0.5656], ["O", "2e", 0.3083, 0.8915, 0.0684], ["O", "2e", 0.3262, 0.3255, 0.8683], ["O", "2e", 0.3266, 0.8405, 0.3832], ["O", "2e", 0.4519, 0.0629, 0.7208], ["O", "2e", 0.4534, 0.5754, 0.2421]], "relaxed_in": "r²SCAN+U (U = 2.4 eV on Ni)", "before_relaxation": {"source": "a calculated one from the Materials Project", "space_group": "P2", "cell": {"a": 6.578, "b": 9.386, "c": 9.223, "beta": 91.33}, "sites": [["Ca", "1a", 0, 0, 0], ["Ca", "1a", 0, 0.3603, 0], ["Ca", "1b", 0, 0.5006, 0.5], ["Ca", "1b", 0, 0.8655, 0.5], ["Ca", "1c", 0.5, 0.1398, 0], ["Ca", "1c", 0.5, 0.5012, 0], ["Ca", "1d", 0.5, 0.6468, 0.5], ["Ca", "2e", 0.1374, 0.6809, 0.1794], ["Ca", "2e", 0.1465, 0.178, 0.6783], ["Ca", "2e", 0.3611, 0.8215, 0.8133], ["Ca", "2e", 0.3648, 0.3177, 0.3237], ["Ni", "1d", 0.5, 0.0006, 0.5], ["Ir", "2e", 0.2498, 0.5005, 0.7499], ["Ir", "2e", 0.2523, 0.0014, 0.2524], ["O", "2e", 0.0452, 0.9375, 0.7587], ["O", "2e", 0.0471, 0.4362, 0.2574], ["O", "2e", 0.1746, 0.6767, 0.63], ["O", "2e", 0.1809, 0.1758, 0.1294], ["O", "2e", 0.1941, 0.6129, 0.9345], ["O", "2e", 0.2116, 0.1088, 0.4402], ["O", "2e", 0.3042, 0.3881, 0.5657], ["O", "2e", 0.3064, 0.8893, 0.0669], ["O", "2e", 0.326, 0.3221, 0.8689], ["O", "2e", 0.3313, 0.8357, 0.382], ["O", "2e", 0.4521, 0.0592, 0.7253], ["O", "2e", 0.4531, 0.5682, 0.2429]]}}, "values": {"formation_energy_eV_per_atom": -2.573, "energy_above_hull_meV_per_atom": 41, "band_gap_eV": 0.0, "states_at_fermi_level_per_eV_per_atom": 0.1, "unenhanced_sommerfeld_coefficient_mJ_per_K2_per_mol_of_atoms": 0.22, "density_g_per_cm3": 5.45, "volume_Å3_per_atom": 12.56, "magnetic_order": "ferrimagnetic", "kind_of_order_is_decided_in_this_method": false, "net_moment_μB_per_formula_unit": 2.0, "formation_energy_with_spin_orbit_eV_per_atom": -2.589, "band_gap_with_spin_orbit_eV": 0.33, "dimensions_of_bonding": 3, "is_polar": true, "nearest_neighbours_Å": {"Ir–O": 1.98, "Ni–O": 2.11, "Ca–O": 2.29}, "neighbours": {"Ca1, Ca3 and Ca6": "6 O at 2.29 to 2.34 Å [distorted CaO₆ trigonal prism]", "Ca2, Ca4, Ca7, Ca8, Ca9, Ca10 and Ca11": "8 O at 2.32 to 2.83 Å", "Ca5": "8 O at 2.36 to 2.70 Å", "Ni": "6 O (2 at 2.11, 2 at 2.17 and 2 at 2.23 Å) [distorted NiO₆ trigonal prism]", "Ir1 and Ir2": "6 O at 1.98 to 2.06 Å [IrO₆ octahedron, angles 85 to 93°]", "O1, O2, O3, O5, O7, O8, O9 and O12": "1 Ir at 2.00 to 2.06 Å and 5 Ca at 2.29 to 2.74 Å", "O4": "1 Ir at 2.00 Å and 5 Ca (4 at 2.33 to 2.50 and 1 at 2.83 Å)", "O6, O10 and O11": "1 Ir at 1.98 to 2.03 Å, 1 Ni at 2.11 to 2.23 Å and 4 Ca at 2.32 to 2.76 Å"}, "shortest_distances_of_other_pairs_Å": {"Ni–Ir": 2.75, "Ca–Ir": 2.77, "Ca–Ni": 3.3, "Ca–Ca": 3.35}, "lowest_mixture_of_other_formulas": [{"formula": "Ca5Ir3O12", "space_group": "P-62m", "share_of_atoms": 0.519, "formation_energy_eV_per_atom": -2.248, "structure_is_from": "OQMD"}, {"formula": "CaO", "space_group": "Fm-3m", "share_of_atoms": 0.422, "formation_energy_eV_per_atom": -3.293, "structure_is_from": "the Materials Project"}, {"formula": "NiO", "space_group": "Fm-3m", "share_of_atoms": 0.045, "formation_energy_eV_per_atom": -1.234, "structure_is_from": "the Materials Project"}, {"formula": "Ir", "share_of_atoms": 0.013}], "energy_above_that_mixture_meV_per_atom": 41}, "notes_on_the_results": {"notes": ["The states at the Fermi level are averaged over about 0.1 eV. Its bands overlap so little that this average may be what gives it most of them, so they and the Sommerfeld coefficient are only rough.", "Through its 6 to 8 O, each Ca shares faces with 0 to 4 Ca and 2 Ir, edges with 5 to 9 Ca and 0 to 2 Ni, and corners with 4 to 6 Ca, 0 to 2 Ni and 0 to 2 Ir. Through its 6 O, Ni shares faces with 2 Ir, edges with 9 Ca, and corners with 6 Ca. Through its 6 O, Ir1 shares faces with 8 Ca, and corners with 6 Ca. Through its 6 O, Ir2 shares faces with 7 Ca and 1 Ni, and corners with 6 Ca.", "No other structure of this formula was found to lie lower.", "The magnetic order is undecided, since the lowest states are too close to rank with confidence.", "Occupations of the d shells' natural orbitals, out of 1 for each spin, with U = 2.4 eV on Ni: Ni, majority 1.00 × 4, 0.99 and minority 1.00 × 2, 0.99, 0.16, 0.15.", "The electrons with a U may settle in several states, and this is the lowest that a search found in this cell.", "Any gap is under 0.05 eV, as the valence and conduction bands touch or nearly do. They are at most 0.02 eV apart.", "The crystal comes out as a metal with its U, which suits insulators: a U favours moments, and an order of charges or orbitals that would open a gap can be missed.", "That build's U acts on slightly different orbitals, and its runs started from the ground state's moments, but not from its filling of the orbitals. The run with the coupling has a gap of 0.33 eV, and the ground state has none without it, where one under 0.05 eV counts as none. With the coupling, single spins ended up to 67° from their starting order and axis, so its changes include that. The spins' common axis was held where it started, and another may be lower in energy. Of the run without the coupling, our DFT code warned, as it usually does for a metal with a U, that a state with another order of spins, orbitals or charges may be lower and have a gap.", "With spin–orbit coupling, Ir's spin density can point many ways within each atom, and r²SCAN has no unique form for that. The run with it takes the locally collinear form, which follows the spin's direction at each point. The gap and Ir's spin can depend strongly on that choice, and on the code. The projected form, which is our DFT code's default and takes only the spin along one axis, tends to give narrower gaps, and the multicollinear form wider ones. None is known to be the most accurate. We haven't tested this form's energies or densities of states against another code."]}, "run_times": {"relaxation_and_ground_state": ["The learned potential PET-OMat, first guess at the structure, which DFT may not use (44 atoms): 9 s on 4 vCPUs (Intel Xeon).", "Our DFT code, r²SCAN+U single point, 44 runs: from 19 s (44 atoms, 12 k-points, spin-polarised, light settings) to 6.9 min (88 atoms, 80 k-points, spin-polarised) on 16 vCPUs (AMD EPYC), summing to 61 min.", "Our DFT code, r²SCAN+U search for the lowest filling of the orbitals, 2 runs (44 atoms, 6 k-points, spin-polarised, light settings): 1.8 to 11 min each on 4 vCPUs (AMD EPYC).", "Our DFT code, r²SCAN+U relaxation, 4 runs (spin-polarised): from 2.4 min (44 atoms, 72 k-points, 5 steps) to 3.1 min (44 atoms, 72 k-points, 8 steps) on 16 vCPUs (AMD EPYC), summing to 11 min.", "Our DFT code, r²SCAN+U single point with band energies, 4 runs (44 atoms, 160 k-points, spin-polarised): from 3.0 min (bands at 10 k-points) to 5.7 min (bands at 157 k-points) on 16 vCPUs (AMD EPYC), summing to 16 min.", "Our DFT code, r²SCAN+U single point with band energies (44 atoms, 40 k-points, bands at 17 k-points, with the density of states on a finer mesh, spin-polarised): 9.8 min on 16 vCPUs (Intel Xeon).", "Our DFT code, r²SCAN+U+SOC single point with band energies (44 atoms, 40 k-points, bands at 17 k-points, with a search for the band edges over many further k-points, with the density of states on a finer mesh): 70 min on 16 vCPUs (Intel Xeon).", "Together these used 46 vCPU-hours."]}}